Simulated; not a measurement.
{"formula": "Ba3SrZn2W2O12", "space_group": "R3m", "property": "point defect", "of": {"defect": "N on O's site", "site": ["O", "9b", 0.1745, 0.8255, 0.0816]}, "method": {"name": "r²SCAN supercell at one k-point, searched from several starting structures in PBEsol, relaxed in VASP, given its energies by single points in our DFT code, corrected for its size, and set against HSE06's band edges", "program": "VASP 6.6.1 for the supercells' structures, with our DFT code for their energies, our DFT code for the band edges and the permittivity, and pydefect 0.10.1 for the correction", "known_error": "Twenty-four acceptors' levels were 0.26 eV from measured ones on average, and mostly too deep; formation energies were 0.5 eV off for Schottky and Frenkel pairs, nearly all in halides, and a like calculation of neutral oxygen vacancies was 0.8 eV off. All those tests but the oxygen vacancies' had VASP's energies for the supercells, and not our DFT code's. The cells weren't relaxed again in our DFT code, which would usually change the energies only slightly. A capture's relaxation and emission peak are more sensitive to that."}, "notes": ["No charge more positive than +3 was calculated, though it may reach one, so a level may be missing, and the formation energy too high. Only the nearest neighbours are listed, so longer bonds may be left out. In such a compound of W, HSE06's gap may be too wide as well as too narrow, and the levels' depths err with it. The edges' error also passes into the formation energies of charged states, and of those with a shallow or localised carrier.", "The remaining notes are on the crystal's structure and ground state.", "In a wide-gap oxide of Ti, V, Nb, Ta, Mo or W, the gap in r²SCAN is typically 0 to 15% below the measured edge of absorption, by our tests."], "caution": "Some of these results are doubtful; see the notes after them.", "structure": {"cell": {"a": 5.716, "c": 27.984}, "sites": [["Ba", "3a", 0, 0, 0], ["Ba", "3a", 0, 0, 0.2499], ["Ba", "3a", 0, 0, 0.4997], ["Sr", "3a", 0, 0, 0.7498], ["Zn", "3a", 0, 0, 0.1246], ["Zn", "3a", 0, 0, 0.6251], ["W", "3a", 0, 0, 0.3756], ["W", "3a", 0, 0, 0.8739], ["O", "9b", 0.1576, 0.8424, 0.8339], ["O", "9b", 0.1599, 0.8401, 0.3362], ["O", "9b", 0.1745, 0.8255, 0.0816], ["O", "9b", 0.1748, 0.8252, 0.5806]], "relaxed_in": "r²SCAN", "starting_structure": "a calculated one from the Materials Project"}, "values": {"host_band_gap_eV": 4.48, "stable_charges": null, "transition_levels": [{"charges": "+3/+2", "above_valence_band_eV": null, "below_conduction_band_eV": null}, {"charges": "+2/+1", "above_valence_band_eV": null, "below_conduction_band_eV": null}, {"charges": "+1/-1", "above_valence_band_eV": null, "below_conduction_band_eV": null}], "formation_energy_with_fermi_level_at_valence_band_top_eV": {"+3": null, "+2": null, "+1": null, "0": 2.71, "-1": 4.35}, "formation_energy_with_fermi_level_in_mid_gap_eV": 2.11, "growth_for_these_energies": {"favours_the_defect": "most", "chemical_potentials_from_elements_at_0_K_eV": {"N": -1.03, "O": -3.37}, "in_equilibrium_with": ["the phases into which the crystal would decompose, in its place", "N₂ gas at 1000 K and 1 bar", "solid Ba₂ZnWO₆ from the Materials Project", "solid Sr₂ZnWO₆ from the Materials Project", "solid BaZn₁₃ from the Materials Project", "solid Sr₇W₄O₁₉ from the Materials Project", "solid Ba₂SrWO₆ from the Materials Project"]}, "unpaired_electrons": {"+3": null, "+2": null, "+1": 0, "-1": 0}, "capture_of_a_carrier": {"charge_before": 0, "captures": "electron", "zero_phonon_line_eV": 2.84, "relaxation_energy_eV": 1.52, "mean_phonon_energy_meV": 50, "huang_rhys_factor": 30.5, "classical_barrier_to_nonradiative_capture_eV": 0.29, "emission_peak_if_radiative_eV": 1.32, "emission_width_at_300_K_eV": 0.75}}, "ground_state": {"method": "r²SCAN", "program": "our DFT code", "energy_above_hull_meV_per_atom": 6, "magnetic_order": "none"}, "notes_on_the_results": {"notes": ["Charges from +3 to −1 were calculated, in a supercell of 60 atoms whose images lie 9.9 Å apart. There, at one mean-value k-point, away from Γ, VASP relaxed 17 defect structures with PBEsol, and then, with r²SCAN, the best at each charge that the defect held. A relaxation stops, often at its first step in the second functional, once it is predicted to gain under 4 meV more in the first or 8 meV in the second, and that gain is counted. One that runs out of steps may have up to 50 meV left. The size correction (after Kumagai and Oba) uses a static permittivity of 34 to 36 by axis. Of three sites it is on the one that is lowest at a charge of −1, by 0.04 and 0.05 eV in PBEsol. Its other charges were started only there, and on another site its levels may differ. Of the four sites that O has, only three were calculated.", "Aligned by the mean electrostatic potential, HSE06's valence-band top lies 0.83 eV below r²SCAN's, and its conduction-band bottom 0.35 eV above r²SCAN's, whose gap is 3.31 eV with the supercell's settings. These values leave out spin–orbit coupling, which narrows the ground state's gap by 0.09 eV. Unless it is said below, a deep level stays put while those edges move, so its depth changes by that edge's shift.", "The formation energies and levels are from single points in our DFT code with r²SCAN, at the same k-point, on the structures that VASP relaxed: the perfect cell's and the defect's at charges of +3, +2, +1, 0 and −1. The elements' energies are our DFT code's too, as the chemical potentials are. The structures, the spins, the orbitals that decide which states count and the relaxation that follows a capture are VASP's. So are r²SCAN's own gap and band edges above, and the energy by which the perfect crystal traps a carrier, which therefore compares only roughly with the energies here.", "At a charge of −1, it has 1 W at 1.80 Å and 1 Zn at 2.03 Å, where O had 1 W at 1.92 Å and 1 Zn at 2.10 Å. At a charge of +2, with one unpaired electron and 58% of the atoms' spin on one N, it has 1 O at 1.36 Å and 1 W at 2.01 Å, where O had 1 W at 1.92 Å and 1 Zn at 2.10 Å (of which 1 Zn is now 3.31 Å away), and lies 1.5 Å off the site. At a charge of +3, it has 2 O at 1.38 to 1.57 Å and 1 W at 1.98 Å, where O had 1 W at 1.92 Å and 1 Zn at 2.10 Å (of which 1 Zn is now 3.46 Å away), and lies 1.6 Å off the site.", "At a charge of +1 it or the atoms near it can rearrange, but the best such structure that was found misses being stable by 0.23 eV where it comes nearest: it has 1 O at 1.56 Å, 1 W at 1.93 Å and 1 Zn at 2.27 Å, where O had 1 W at 1.92 Å and 1 Zn at 2.10 Å, and lies 0.5 Å off the site, and one O atom has moved 0.8 Å towards the defect's site.", "These energies put the crystal 6 meV per atom above its competing phases of other formulas, which is within the functional's error, so it is taken as level with them, which narrows the chemical potentials' range or fixes them.", "At a charge of 0 the defect can capture an electron from the conduction-band bottom, which frees 2.84 eV. The atoms then move, by 4.1 amu^½ Å in mass-weighted distance, and give 1.52 eV to phonons, so the emission peaks at 1.32 eV. Of that relaxation, 0.40 eV is the correction for the cell's size, mostly for the ions' polarisation beyond it. The motion and its forces are only those within the cell. By the forces that set off that motion, the phonons' mean energy is 50 meV, and so the Huang–Rhys factor is 30. That makes the band 0.65 eV wide at half its height in the cold, and 0.75 eV at 300 K. The two states' parabolas cross 0.29 eV up, which is the classical barrier to capture without light. Any error in HSE06's gap passes into these energies. This capture is at the level (0/−1), 1.64 eV above the valence-band top and 2.84 eV below the conduction-band bottom. That isn't among the levels above, since the state at a charge of 0 misses being stable by 0.10 eV where it comes nearest. In that state, with one unpaired electron and 60% of the atoms' spin on one N, it has 1 W at 1.96 Å and 1 Zn at 2.05 Å, where O had 1 W at 1.92 Å and 1 Zn at 2.10 Å. Stiff modes rule the phonons' mean energy, so the Huang–Rhys factor is a lower bound. The electron is taken from its band's edge, though by this method it first traps itself in this crystal, by 0.46 eV, which would lower the zero-phonon line by as much. In our tests in GaN, this method's emission peaks were 0.15 to 0.9 eV too low.", "The closed shell at a charge of +1 came out unstable beside a stable open one, from whose structure it wasn't started. So a lower form or spin of it may have been missed, and its energy and levels aren't settled.", "These numbers aren't settled, and are only for information. With the Fermi level at the valence-band top, the formation energy came out at 1.10 eV at a charge of +1.", "N₂ and O₂ are taken as no richer than at 1000 K and 1 bar, and all else is at 0 K. With the Fermi level near enough to the valence-band top, or less than 0.13 eV below the conduction-band bottom, its energy is below zero, so it would form until it had pushed the Fermi level back.", "With two or more holes, this defect may have a lower structure than the search found, since the atoms around it can then bond or move in more ways than were tried. So the values that this is likeliest to change aren't given, and the others are for the structures that were found."]}, "run_times": {"this_property": ["Our DFT code, r²SCAN single point (20 atoms, 32 k-points): 15 s on 4 vCPUs (Intel Xeon).", "Our DFT code, HSE06 single point with band energies (20 atoms, 25 k-points, bands at 3 k-points): 63 s on 16 vCPUs (AMD EPYC).", "Our DFT code, r²SCAN single point with band energies (20 atoms, 108 k-points, bands at 4 k-points): 24 s on 4 vCPUs (Intel Xeon).", "Our DFT code, r²SCAN DFPT Γ-point phonons, permittivity and Born charges with their ground state (20 atoms, 32 k-points, further k-points of its own for the field's response): 41 s on 16 vCPUs (AMD EPYC).", "pydefect, finite-size charge corrections, 20 runs: 1 to 5 s each on 4 vCPUs, summing to 51 s.", "Our DFT code, r²SCAN single point, 6 runs (60 atoms, 1 k-point): from 32 s (charged cell) to 77 s (spin-polarised) on 4 vCPUs (Intel Xeon), summing to 4.7 min.", "Its runs, timed or not, include those on the perfect crystal, and any on an element, but not those behind its hull of competing phases."]}}